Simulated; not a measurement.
{"formula": "LiSnVCl6", "space_group": "P-31c", "property": "band gap", "method": {"name": "HSE06, without phonons or spin–orbit coupling, but for the values that name the coupling", "program": "dft", "known_error": "In our tests on 44 magnetic insulators of 3d metals, HSE06 missed the measured gap, mostly an edge of absorption, by 0.7 eV on average, and was usually too wide."}, "notes": ["HSE06 can hold up moments and open a false gap in a compound that is really a metal, as many with one d electron or a mixed valence are.", "That is with the moments along c, and is only an estimate, since a magnet's band edges may be other states in the two methods.", "The remaining notes are on the crystal's structure and ground state.", "r²SCAN+U can choose the wrong magnetic order, or give one to a crystal that really has none."], "structure": {"cell": {"a": 6.425, "c": 12.072}, "sites": [["Li", "2c", "1/3", "2/3", 0.25], ["Sn", "2b", 0, 0, 0], ["V", "2d", "2/3", "1/3", 0.25], ["Cl", "12i", 0.0172, 0.3696, 0.6368]], "relaxed_in": "r²SCAN+U (U = 1 eV on V)", "starting_structure": "a calculated one from the Alexandria database"}, "values": {"band_gap_eV": 2.14, "gap_type": "direct", "valence_top_at": "Γ", "conduction_bottom_at": "Γ", "least_direct_gap_eV": 2.14, "band_gap_with_spin_orbit_eV": 2.14, "sizes_of_the_largest_moments_within_atomic_spheres_μB": {"V": 1.76}}, "ground_state": {"method": "r²SCAN+U", "program": "dft", "energy_above_hull_meV_per_atom": 44, "band_gap_eV": 1.12, "band_gap_with_spin_orbit_eV": 1.11, "magnetic_order": "antiferromagnetic"}, "notes_on_the_results": {"notes": ["Spin–orbit coupling doesn't change the gap in r²SCAN+U on this structure, and so is taken not to change HSE06's."]}, "run_times": {"this_property": ["HSE06 single point with band energies (18 atoms, 32 k-points, bands at 2 k-points, spin-polarised): 5.3 min on 16 vCPUs (Intel Xeon)."]}}